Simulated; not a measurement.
{"film": "amorphous InGaZnO₄", "defect": "an oxygen vacancy", "method": "Plane-wave PAW DFT in VASP 6.6.1, with the potentials In_d, Ga_d_GW, Zn, O and H, at 450 eV, in a periodic amorphous cell of about 72 metal atoms, made self-consistent at the one k-point (¼, ¼, ¼). Each run begins with a rough one in PBEsol, which in a charged cell gives a BRMIX warning, as it starts from neutral atoms. Every run is a single point at a structure that r²SCAN relaxed in our DFT code, in a cell that a learned potential had quenched. A defect's structure is a minimum from a search about one site. It needn't be the lowest there, nor its charge the stable one. The cell has one defect for about 100 O, and a uniform background cancels any charge. Its O are matched to the perfect film's by the least movement, which also names any vacant site, and a distance from the defect is from the nearest of that site and its H. The O K edge is the absorption of X-rays by one O's 1s electron, in the dipole approximation, as the mean of three polarisations. The cell is made self-consistent, without spin, with a whole 1s electron or half of one taken from that O and from the cell, in the meta-GGA r²SCAN or LAK. With that density held, the empty levels are found at four special k-points. A line's energy is its level, plus the cost in total energy of the whole hole in the same functional, plus one constant for each method, which puts crystalline ZnO's highest peak at 537.6 eV, the median of seven published spectra, which span 1.1 eV. Lines are Gaussians, 1 eV wide at half height, and there are no vibrations or excitations of a second electron. Everything is for 528 to 548 eV. The edge is where the cross-section first reaches 0.25 Mb, the mean energy is weighted by it, and a peak is a maximum that stands out by 3% of the highest. An initial-state shift is the depth of r²SCAN's 1s level with no hole, less the mean in the perfect cell. For that, the levels of the half of the atoms that lie furthest from the defect are aligned with the perfect cell's. The O is the hydroxyl's, or at a vacancy the one within 4 Å whose level the vacancy changes most, up or down. It's compared with the O at the same site of the perfect film. A film's spectrum would be the mean over all its O. The initial-state shifts aren't corrected for the charged defect's periodic images or background. In, Ga and Zn count as bonded to O within 2.65, 2.35 and 2.5 Å, and to H within 2.45, 2.2 and 2.25, and H to O within 1.3.", "film's_making": "The film is modelled by 8 cubic, periodic and stoichiometric cells of 168 atoms, with no surface and no hydrogen of their own. A learned potential cooled each from a melt, at 10 K/ps from 1,900 to 700 K, at no pressure. r²SCAN relaxed the cells to zero pressure, though a cube keeps a shear stress of about 1 GPa, and aged them: it put a vacancy (neutral, and +2) or a proton at each O, or a hydride beside each metal atom, relaxed, undid that and relaxed again, and kept any form that was over 0.04 eV lower with no O–O or metal–metal bond. A wider search can still find lower ones. A sputtered or ALD film isn't made so, and its structure may differ.", "known_errors": "At three sites in r²SCAN with a whole hole, a 3×3×3 mesh in place of the four k-points changed the cross-section by 1% on average, and moved the edge and peaks by at most 0.1 eV, though a faint peak can come or go. No larger cell was tried, and no second code has repeated a spectrum.", "lab_check": "Six measured peaks of crystalline β-Ga₂O₃, In₂O₃ and Mg(OH)₂ were compared with our nearest ones. On the scale that we had fixed beforehand, from the highest peaks of ZnO and MgO, r²SCAN's with a whole hole were 1.0 eV off on average, or 30% of the peaks' spacing, which misses our bar of 15%. That matched different peaks of MgO, so after seeing the spectra we set the scale here on ZnO alone. On it the miss is 0.5 eV (15%) with a whole hole in either functional, which is no fresh test. Half a hole does as well on the oxides, but gives no separate first peak in the hydroxide. The heights weren't checked, and we found no measured spectrum of a film like these or of a defect.", "series": "O K edges: oxygen vacancies in amorphous InGaZnO₄", "cell": {"name": "cell 5, site 74", "atoms_with_no_defect": "In24 Ga24 Zn24 O96", "side_Å": 12.84, "film's_density_g/cm³": 5.84}, "charge": "+2", "metals_about_the_vacant_site_in_the_perfect_film": "InZn3", "atoms_within_4_Å_of_the_defect_or_described_below,_by_their_numbers_in_this_cell,_xyz_in_Å": "the vacant site: 0.00 0.00 0.00; O 106: 0.53 1.58 0.11; Zn 50: -1.03 1.01 -1.37; Zn 59: 2.07 0.37 0.07; O 141: -1.89 -0.81 -0.71; In 22: -0.09 -2.28 -0.15; O 127: 1.87 -1.60 -0.70; Zn 49: -0.15 1.73 1.91; O 132: -1.49 0.32 2.28; O 131: 0.07 -2.22 1.97; O 90: -2.54 1.80 -0.36; In 10: -3.06 -0.01 0.82; O 129: 2.75 -0.42 1.73; Ga 45: 1.02 3.08 -1.10; O 73: 2.80 1.53 -1.31; O 107: -0.16 2.52 -2.35; Ga 26: -1.39 -1.45 2.82; O 138: -0.72 -2.55 -2.23; O 166: -1.26 0.24 -3.35; Ga 36: -2.49 -2.41 -1.63; O 89: -1.97 -3.31 0.15; O 126: 1.04 1.27 3.49; Zn 48: 3.16 -2.14 0.91", "O": "atom 141", "is": "the most changed O within 4 Å", "neighbours_(and_how_many_O_each_metal_has)": "Ga at 1.94 Å (5 O), In at 2.08 Å (6 O), Zn at 2.12 Å (5 O), In at 2.39 Å (6 O)", "from_the_defect_Å": 2.18, "in_the_perfect_film": "Ga at 1.82 Å (5 O), In at 2.03 Å (6 O), Zn at 2.25 Å (5 O)", "moved_from_there_Å": 0.91, "initial-state_shift_in_r²SCAN_eV": 0.39, "of_which_the_change_from_the_perfect_film_eV": 0.97, "absorption_in_the_perfect_film": {"cross-section_in_Mb_at_every_0.5_eV_from_528_eV": {"r²SCAN, whole hole": "0.00 0.00 0.00 0.00 0.01 0.05 0.12 0.27 0.42 0.51 0.60 0.82 1.07 0.99 0.77 0.64 0.58 0.60 0.61 0.59 0.62 0.68 0.72 0.69 0.66 0.60 0.54 0.54 0.53 0.45 0.34 0.31 0.33 0.33 0.31 0.32 0.33 0.34 0.37 0.40 0.40", "r²SCAN, half a hole": "0.00 0.00 0.00 0.01 0.03 0.07 0.15 0.25 0.39 0.52 0.63 0.84 1.04 1.04 0.87 0.73 0.69 0.72 0.70 0.68 0.74 0.84 0.83 0.82 0.82 0.75 0.72 0.72 0.70 0.54 0.42 0.41 0.39 0.37 0.37 0.37 0.37 0.40 0.42 0.43 0.42", "LAK, whole hole": "0.00 0.00 0.00 0.00 0.02 0.06 0.14 0.28 0.41 0.49 0.58 0.85 1.09 0.94 0.72 0.62 0.57 0.58 0.58 0.56 0.59 0.65 0.69 0.66 0.64 0.59 0.52 0.52 0.51 0.45 0.35 0.31 0.33 0.32 0.31 0.32 0.32 0.33 0.36 0.39 0.39"}, "peaks_in_eV_(and_Mb)": {"r²SCAN, whole hole": "534.1 (1.09), 539.0 (0.72)", "r²SCAN, half a hole": "534.2 (1.06), 538.7 (0.85)", "LAK, whole hole": "534.0 (1.09), 539.0 (0.69)"}, "edge_eV": {"r²SCAN, whole hole": 531.45, "r²SCAN, half a hole": 531.5, "LAK, whole hole": 531.41}, "mean_energy_eV": {"r²SCAN, whole hole": 538.54, "r²SCAN, half a hole": 538.74, "LAK, whole hole": 538.52}}, "absorption_with_the_defect": {"cross-section_in_Mb_at_every_0.5_eV_from_528_eV": {"r²SCAN, whole hole": "0.00 0.00 0.00 0.00 0.00 0.01 0.04 0.17 0.54 0.97 1.03 1.06 1.14 0.89 0.56 0.45 0.45 0.48 0.51 0.51 0.50 0.54 0.54 0.48 0.45 0.53 0.64 0.65 0.63 0.60 0.56 0.49 0.42 0.42 0.43 0.43 0.42 0.40 0.38 0.37 0.36", "r²SCAN, half a hole": "0.00 0.00 0.00 0.00 0.01 0.03 0.08 0.22 0.49 0.85 1.06 1.23 1.37 1.10 0.73 0.59 0.57 0.60 0.61 0.58 0.59 0.63 0.58 0.50 0.52 0.63 0.71 0.75 0.76 0.77 0.70 0.58 0.53 0.51 0.51 0.50 0.48 0.46 0.44 0.42 0.41", "LAK, whole hole": "0.00 0.00 0.00 0.00 0.00 0.01 0.06 0.24 0.66 1.00 0.97 1.02 1.09 0.81 0.49 0.42 0.45 0.46 0.48 0.49 0.49 0.53 0.53 0.46 0.43 0.49 0.60 0.63 0.62 0.59 0.56 0.49 0.43 0.42 0.43 0.42 0.41 0.39 0.37 0.37 0.37"}, "peaks_in_eV_(and_Mb)": {"r²SCAN, whole hole": "533.9 (1.14), 538.8 (0.55), 541.3 (0.66)", "r²SCAN, half a hole": "533.9 (1.38), 536.9 (0.62), 538.5 (0.63), 542.3 (0.77)", "LAK, whole hole": "532.6 (1.01), 533.9 (1.10), 538.7 (0.54), 541.5 (0.63)"}, "edge_eV": {"r²SCAN, whole hole": 531.65, "r²SCAN, half a hole": 531.58, "LAK, whole hole": 531.52}, "mean_energy_eV": {"r²SCAN, whole hole": 538.69, "r²SCAN, half a hole": 538.8, "LAK, whole hole": 538.66}}, "change_from_the_perfect_film_eV": {"edge": {"r²SCAN, whole hole": 0.2, "r²SCAN, half a hole": 0.08, "LAK, whole hole": 0.11}, "mean energy": {"r²SCAN, whole hole": 0.16, "r²SCAN, half a hole": 0.05, "LAK, whole hole": 0.14}}, "run_times": ["r²SCAN ground state, with core levels and field gradients, in VASP, 2 runs (167 to 168 atoms): 483 to 502 s each on 16 vCPUs (AMD EPYC).", "r²SCAN single point with a core hole, and its absorption at that density, in VASP, 2 runs (167 to 168 atoms): 1,918 to 4,915 s each on 16 vCPUs (AMD EPYC, Intel Xeon).", "r²SCAN single point with half a core hole, and its absorption at that density, in VASP, 2 runs (167 to 168 atoms): 1,859 to 2,606 s each on 16 vCPUs (AMD EPYC, Intel Xeon).", "LAK single point with a core hole, and its absorption at that density, in VASP, 2 runs (167 to 168 atoms): 2,339 to 2,363 s each on 16 vCPUs (AMD EPYC, Intel Xeon).", "LAK ground state, with core levels and field gradients, in VASP, 2 runs (167 to 168 atoms): 606 to 713 s each on 16 vCPUs (AMD EPYC, Intel Xeon)."]}